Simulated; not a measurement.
{"material": "amorphous SiO₂/largely crystalline HfO₂ with an oxide layer of 75% Al and 25% Sc", "family": "dipole layers between amorphous silica and largely crystalline hafnia", "design": {"dopant": "Sc", "codopant": "Al", "share": 75}, "added_cations_1e14_per_cm2": {"Al": 5.44, "Sc": 1.81}, "method": "Learned potentials made this structure. NEP89 quenched the two films, and PET-MAD relaxed them, and then, with every mass set to 25 u, melted the middle of the stack at 5000 K, held it at 3200 K for 4.5 ps, cooled it to 1400 K in 9 ps and then to 100 K, and relaxed it. r²SCAN at 500 eV (PAW, Γ point, dipole correction) then relaxed it for up to 12 steps, towards 0.12 eV/Å. Atoms tagged 0 stayed where the potentials put them, and those tagged 2 moved as one body. The undoped stacks' and crystalline oxides' values were calculated beforehand in the DFT code, with the same PAW files. A threshold shift is the vacuum step of a blank, which is the same stack with a layer of HfO₂, less this stack's.", "check_against_measurements": "This method missed its check: for six elements, differences between mean shifts were 0.32 V off, where 0.25 was allowed and predicting no change gives 0.44. That supports a large change's direction, and not its size. The other quantities are unchecked. Measured with Al alone, in other stacks: +40 mV for each 10¹⁴/cm² (Suarez-Segovia et al., IEEE Electron Device Letters), and +0.12 V for 0.56 nm of its oxide (Zheng et al., IEEE Transactions on Electron Devices, 2022). Measured with Sc alone, in other stacks: −0.05 V for a whole film of its oxide, with fixed charge taken out (Adachi et al., ECS Transactions 11(4), 157, 2007).", "limits": "There is no silicon channel, gate metal or fixed charge, and the layer was put at the interface by hand. The potentials have no explicit long-range electrostatics. PET-MAD's energies favour large dipoles more than r²SCAN's do, so it probably exaggerates differences between layers. The slab's free faces can set its gap. The melt's height is fixed by an assumed volume for each oxide, which the added thickness mostly repeats.", "note": "This is one small glass. Its step scatters from glass to glass by 0.6 to 1.2 V, depending on the layer, so only the mean of many is a prediction. A state's shares are as the DFT code divides it among the atoms, and another division would give other shares.", "zero_of_the_shifts": "The blank only adds HfO₂ to HfO₂, which should shift nothing, yet its vacuum step lies 0.26 ± 0.05 V from that of the stack with no layer, for an unknown cause. So the zero of these shifts is unsure by about that much, and those from the blank were mostly more negative than the measured ones.", "threshold_shift_of_all_cells_V": {"mean": 0.098, "standard_error": 0.076, "cells": 128, "mean_from_the_stack_with_no_layer": 0.363}, "r2SCAN": {"vacuum_step_hafnia_less_silica_eV": -2.209, "slab_gap_eV": 3.634, "highest_filled_state_shares": {"Si": 0.03, "O": 0.95, "Hf": 0.01, "Sc": 0.0, "Al": 0.01}, "lowest_empty_state_shares": {"Si": 0.0, "O": 0.45, "Hf": 0.55, "Sc": 0.0, "Al": 0.0}, "threshold_shift_V": 0.608, "largest_force_left_eV_per_angstrom": 0.086, "dopants": {"Al": {"effective_coordination_number": 4.36, "oxygen_bond_angstrom": 1.808, "share_of_its_oxygens_on_Si": 0.33, "share_of_its_oxygens_on_Hf": 0.71}, "Sc": {"effective_coordination_number": 4.09, "oxygen_bond_angstrom": 2.039, "share_of_its_oxygens_on_Si": 0.44, "share_of_its_oxygens_on_Hf": 0.56}}, "Si_O_Si_bridges": 41, "oxygens_on_one_Si": 14, "O_O_bonds": 0}, "structure_from_the_learned_potentials": {"cell_angstrom": [10.5, 10.5, 29.0], "elements": "Si Si Si Si O Si O O O O O O O O Si O Si O O O O Si Si O Si O Si Si O Si O Si O O Si O O Si Si O Si O O O Si O Si O O O O O O O O Si O O O Si O O O O O O Si O O O Si O O O O Hf Hf Hf O O Hf O Hf O Hf O O Hf O O Hf Hf O O Hf Hf O O Hf Hf O O O O Hf O O Hf O Hf O O Hf O O O O O O O Hf O O O O Hf Hf O O O O O Hf Hf O O O O O O O O Hf Hf Sc O Al Sc Al Al Al O O Al O O O O O O O O O Al", "tags": "10110101010010101001100110010000001010010001110011011111001011010101111012222222211112211112212111111122111221212121221211121121221112221212222211111111111111111111", "positions_angstrom": [[5.684, 8.009, 16.375], [0.029, 0.477, 6.485], [5.606, 1.249, 11.234], [1.333, 1.181, 10.125], [0.359, 4.674, 5.846], [8.494, 2.279, 11.376], [9.82, 3.483, 7.868], [5.465, 9.355, 17.446], [0.684, 6.24, 8.056], [10.262, 7.501, 10.314], [0.181, 1.954, 5.834], [3.672, 9.9, 8.138], [0.159, 9.312, 12.138], [10.15, 7.222, 5.857], [4.627, 3.866, 9.795], [7.643, 7.976, 5.935], [10.32, 6.14, 9.432], [6.54, 6.491, 7.733], [8.519, 3.264, 5.565], [9.792, 0.864, 16.567], [0.139, 6.61, 13.09], [5.299, 6.483, 8.745], [2.772, 0.63, 7.536], [4.676, 1.098, 12.516], [9.462, 8.518, 11.303], [7.267, 3.893, 7.788], [9.726, 9.904, 9.006], [2.834, 4.411, 12.349], [4.418, 3.445, 8.237], [9.18, 8.419, 6.362], [9.658, 9.838, 5.686], [4.358, 3.107, 6.666], [4.987, 6.878, 5.654], [2.139, 1.494, 8.764], [0.232, 3.759, 11.357], [1.559, 10.446, 6.694], [2.296, 8.465, 13.19], [0.732, 6.16, 6.426], [6.57, 6.749, 6.145], [5.213, 7.99, 9.347], [3.713, 6.039, 6.317], [9.44, 8.628, 7.981], [3.912, 6.239, 7.921], [5.378, 2.611, 10.399], [4.317, 9.335, 9.571], [2.673, 5.984, 12.657], [8.556, 4.02, 8.743], [9.779, 0.637, 7.93], [7.123, 1.531, 11.773], [9.255, 3.613, 12.033], [2.232, 6.563, 5.924], [2.084, 0.721, 11.522], [5.447, 5.282, 9.819], [8.532, 7.873, 12.453], [8.296, 2.904, 9.878], [9.2, 7.092, 13.756], [7.074, 5.351, 5.495], [8.817, 5.601, 9.066], [0.587, 2.581, 10.301], [9.993, 3.36, 6.257], [0.459, 5.088, 10.474], [3.103, 8.893, 10.526], [3.708, 4.437, 5.969], [0.652, 10.202, 9.759], [3.584, 1.677, 6.578], [1.374, 3.695, 12.495], [7.146, 3.866, 6.163], [3.382, 4.127, 10.846], [5.304, 10.481, 10.226], [8.726, 9.542, 10.25], [1.665, 6.939, 13.477], [5.812, 2.971, 5.933], [8.832, 10.45, 14.112], [0.724, 6.688, 23.453], [7.727, 6.687, 23.445], [4.227, 0.068, 21.975], [5.976, 2.733, 23.075], [7.726, 0.07, 21.977], [5.976, 4.204, 21.683], [9.478, 6.732, 21.49], [9.475, 2.732, 23.082], [6.615, 0.856, 16.103], [5.79, 9.237, 19.44], [6.314, 6.686, 17.153], [0.412, 7.681, 16.776], [5.977, 6.731, 21.49], [9.477, 4.204, 21.691], [1.302, 0.938, 16.006], [2.711, 0.42, 17.495], [4.515, 7.684, 19.368], [8.259, 9.949, 15.83], [7.727, 5.318, 21.972], [7.722, 3.88, 23.503], [8.035, 2.113, 18.343], [0.727, 5.32, 21.978], [6.601, 2.794, 16.861], [10.113, 5.771, 16.976], [4.162, 5.186, 19.718], [6.001, 6.016, 19.149], [2.492, 1.109, 19.373], [2.029, 6.531, 17.573], [3.239, 4.374, 16.887], [2.473, 1.484, 21.493], [2.475, 9.456, 21.691], [8.711, 3.074, 19.868], [0.793, 0.314, 19.887], [4.242, 7.844, 15.734], [0.724, 0.07, 21.978], [5.978, 1.481, 21.492], [1.297, 4.541, 17.826], [2.472, 6.735, 21.494], [10.195, 3.393, 18.738], [4.226, 5.319, 21.974], [5.608, 3.68, 15.463], [4.228, 6.685, 23.448], [5.883, 4.257, 18.166], [9.475, 9.455, 21.686], [4.227, 3.878, 23.501], [1.386, 9.309, 16.03], [5.977, 9.453, 21.686], [4.51, 0.553, 16.438], [2.536, 3.057, 18.946], [7.741, 4.868, 19.89], [0.726, 1.438, 23.453], [0.768, 2.912, 16.573], [9.093, 8.664, 19.466], [2.476, 2.732, 23.078], [7.73, 10.152, 19.859], [7.725, 9.129, 23.503], [0.723, 9.13, 23.504], [9.162, 8.816, 17.501], [7.332, 7.694, 19.416], [2.33, 7.063, 19.425], [2.475, 7.983, 23.079], [4.227, 9.127, 23.502], [0.726, 3.881, 23.505], [9.529, 7.952, 15.125], [7.726, 1.438, 23.452], [4.234, 0.022, 19.876], [4.225, 1.436, 23.447], [2.476, 4.205, 21.689], [9.476, 1.484, 21.496], [5.976, 7.981, 23.075], [9.475, 7.982, 23.076], [8.248, 5.649, 16.152], [3.599, 3.69, 13.577], [10.147, 0.322, 13.085], [3.065, 1.424, 13.452], [9.575, 2.546, 17.159], [1.941, 9.407, 11.66], [4.13, 3.755, 18.361], [3.542, 10.263, 14.818], [1.156, 5.44, 19.748], [2.809, 8.637, 15.047], [0.612, 8.101, 19.052], [1.792, 7.008, 15.079], [6.852, 8.567, 15.434], [4.803, 2.08, 17.756], [8.306, 5.868, 14.26], [1.046, 0.904, 14.012], [9.6, 1.164, 11.698], [8.404, 3.664, 16.355], [3.216, 2.035, 15.464], [3.886, 3.697, 15.367]]}, "structure_after_r2SCAN": {"cell_angstrom": [10.5, 10.5, 29.0], "elements": "Si Si Si Si O Si O O O O O O O O Si O Si O O O O Si Si O Si O Si Si O Si O Si O O Si O O Si Si O Si O O O Si O Si O O O O O O O O Si O O O Si O O O O O O Si O O O Si O O O O Hf Hf Hf O O Hf O Hf O Hf O O Hf O O Hf Hf O O Hf Hf O O Hf Hf O O O O Hf O O Hf O Hf O O Hf O O O O O O O Hf O O O O Hf Hf O O O O O Hf Hf O O O O O O O O Hf Hf Sc O Al Sc Al Al Al O O Al O O O O O O O O O Al", "tags": "10110101010010101001100110010000001010010001110011011111001011010101111012222222211112211112212111111122111221212121221211121121221112221212222211111111111111111111", "positions_angstrom": [[5.752, 7.992, 16.285], [0.029, 0.477, 6.485], [5.648, 1.239, 11.201], [1.334, 1.182, 10.117], [0.359, 4.674, 5.846], [8.522, 2.272, 11.366], [9.82, 3.483, 7.868], [5.548, 9.323, 17.368], [0.684, 6.24, 8.056], [10.274, 7.511, 10.288], [0.181, 1.954, 5.834], [3.672, 9.9, 8.138], [0.177, 9.3, 12.117], [10.15, 7.222, 5.857], [4.645, 3.859, 9.783], [7.643, 7.976, 5.935], [10.32, 6.137, 9.423], [6.54, 6.491, 7.733], [8.519, 3.264, 5.565], [9.859, 0.838, 16.507], [0.189, 6.584, 13.032], [5.299, 6.483, 8.745], [2.772, 0.63, 7.536], [4.723, 1.081, 12.488], [9.471, 8.515, 11.281], [7.267, 3.893, 7.788], [9.726, 9.904, 9.006], [2.859, 4.398, 12.307], [4.418, 3.445, 8.237], [9.18, 8.419, 6.362], [9.658, 9.838, 5.686], [4.358, 3.107, 6.666], [4.987, 6.878, 5.654], [2.139, 1.494, 8.764], [0.246, 3.766, 11.356], [1.559, 10.446, 6.694], [2.322, 8.449, 13.134], [0.732, 6.16, 6.426], [6.57, 6.749, 6.145], [5.234, 7.993, 9.338], [3.713, 6.039, 6.317], [9.44, 8.628, 7.981], [3.912, 6.239, 7.921], [5.416, 2.62, 10.399], [4.339, 9.336, 9.554], [2.73, 5.974, 12.603], [8.556, 4.02, 8.743], [9.779, 0.637, 7.93], [7.161, 1.506, 11.754], [9.276, 3.596, 12.043], [2.232, 6.563, 5.924], [2.1, 0.708, 11.501], [5.448, 5.282, 9.821], [8.559, 7.852, 12.432], [8.31, 2.91, 9.882], [9.248, 7.046, 13.696], [7.074, 5.351, 5.495], [8.817, 5.601, 9.066], [0.607, 2.59, 10.302], [9.993, 3.36, 6.257], [0.458, 5.095, 10.475], [3.127, 8.892, 10.506], [3.708, 4.437, 5.969], [0.658, 10.197, 9.755], [3.584, 1.677, 6.578], [1.388, 3.715, 12.496], [7.146, 3.866, 6.163], [3.373, 4.088, 10.805], [5.334, 10.487, 10.187], [8.725, 9.547, 10.25], [1.712, 6.918, 13.417], [5.812, 2.971, 5.933], [8.887, 10.424, 14.068], [0.816, 6.66, 23.359], [7.819, 6.66, 23.352], [4.319, 0.041, 21.881], [6.068, 2.705, 22.982], [7.818, 0.043, 21.883], [6.068, 4.176, 21.589], [9.571, 6.704, 21.396], [9.568, 2.705, 22.988], [6.676, 0.825, 16.038], [5.887, 9.207, 19.355], [6.387, 6.679, 17.068], [0.481, 7.649, 16.717], [6.07, 6.704, 21.396], [9.569, 4.176, 21.598], [1.36, 0.902, 15.947], [2.788, 0.372, 17.42], [4.612, 7.656, 19.292], [8.304, 9.933, 15.772], [7.819, 5.291, 21.879], [7.814, 3.853, 23.409], [8.109, 2.1, 18.263], [0.819, 5.293, 21.884], [6.678, 2.772, 16.767], [10.189, 5.737, 16.909], [4.244, 5.156, 19.626], [6.093, 5.994, 19.051], [2.592, 1.081, 19.288], [2.119, 6.5, 17.49], [3.319, 4.34, 16.803], [2.565, 1.456, 21.399], [2.567, 9.429, 21.598], [8.794, 3.043, 19.784], [0.892, 0.276, 19.795], [4.3, 7.837, 15.663], [0.816, 0.043, 21.885], [6.07, 1.453, 21.399], [1.371, 4.512, 17.738], [2.565, 6.707, 21.401], [10.271, 3.37, 18.659], [4.318, 5.292, 21.88], [5.68, 3.633, 15.364], [4.32, 6.658, 23.354], [5.964, 4.244, 18.062], [9.567, 9.427, 21.593], [4.319, 3.85, 23.407], [1.433, 9.274, 15.956], [6.069, 9.425, 21.592], [4.569, 0.524, 16.353], [2.625, 3.023, 18.865], [7.824, 4.836, 19.8], [0.818, 1.41, 23.36], [0.839, 2.88, 16.502], [9.186, 8.645, 19.379], [2.568, 2.705, 22.985], [7.82, 10.134, 19.768], [7.817, 9.102, 23.409], [0.815, 9.103, 23.41], [9.229, 8.799, 17.424], [7.429, 7.664, 19.333], [2.43, 7.024, 19.328], [2.567, 7.955, 22.986], [4.319, 9.1, 23.408], [0.818, 3.853, 23.412], [9.571, 7.872, 15.084], [7.818, 1.41, 23.358], [4.328, -0.008, 19.788], [4.318, 1.408, 23.354], [2.568, 4.178, 21.596], [9.568, 1.456, 21.402], [6.069, 7.954, 22.982], [9.567, 7.954, 22.982], [8.336, 5.626, 16.066], [3.639, 3.666, 13.515], [10.192, 0.31, 13.047], [3.105, 1.408, 13.392], [9.648, 2.525, 17.086], [1.946, 9.392, 11.611], [4.214, 3.729, 18.274], [3.575, 10.243, 14.755], [1.25, 5.405, 19.665], [2.858, 8.611, 14.973], [0.692, 8.059, 18.97], [1.851, 6.974, 15.017], [6.916, 8.548, 15.342], [4.879, 2.054, 17.674], [8.364, 5.804, 14.174], [1.086, 0.884, 13.97], [9.633, 1.155, 11.674], [8.482, 3.64, 16.279], [3.29, 2.01, 15.4], [3.959, 3.666, 15.285]]}, "run_times": ["melt and quench of 2 cells with the learned potential PET-MAD, 64 runs (164 atoms): 2,439 to 7,395 s each on 4 vCPUs (AMD EPYC, Intel Xeon).", "r²SCAN relaxation, 128 runs (164 atoms): 96 to 941 s each on 16 vCPUs (AMD EPYC, Intel Xeon).", "HSE06 single point, 4 runs (164 atoms): 360 to 808 s each on 16 vCPUs (AMD EPYC, Intel Xeon)."]}